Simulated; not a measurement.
{"formula": "Ca3Al2Si2", "space_group": "Immm", "property": "electron–phonon coupling and superconductivity", "method": {"name": "Harmonic phonons and their coupling to the electrons by linear response in r²SCAN, without spin–orbit coupling, and then the isotropic Eliashberg equations, with an assumed μ* of 0.13, the conventional value (arXiv:cond-mat/9604124), which we take at the phonons' root mean square energy", "program": "dft", "known_error": "In our tests on 39 superconductors it gave 0.3 to 5.5 times the measured transition temperature, and typically 1.3 times, on 20 its λ was typically 1.5 times the value inferred from experiment, and a few metals that hardly superconduct, or don't, got transitions of up to 12 K."}, "notes": ["The mesh of phonons stands for a supercell 12 Å wide. The electrons' smearing of 0.4 eV, with which the phonons were calculated, can hide a weak charge-density wave. For the sums over the Fermi surface, the phonons and their coupling were interpolated onto a much denser mesh.", "A transition temperature of zero means that none was found down to 0.1 K."], "caution": "Some of these results are doubtful; see the notes after them.", "values": {"electron_phonon_coupling_lambda": 0.25, "lambda_by_the_element_that_moves": {"Ca": 0.11, "Al": 0.07, "Si": 0.06}, "three_lowest_branches_share_of_lambda_percent": 25, "most_strongly_coupled_share_of_the_zone_that_gives_half_of_lambda_percent": 38, "superconducting_temperature_K": 0.0, "superconducting_temperature_at_other_mu_star_K": {"0.10": 0, "0.16": 0}, "superconducting_temperature_anisotropic_K": 0.0, "sommerfeld_coefficient_with_phonon_enhancement_mJ_per_K2_per_mol_of_formula_units": 4.9, "states_of_both_spins_at_fermi_level_per_eV_per_atom": 0.24, "plasma_energy_eV": 2.6, "root_mean_square_fermi_speed_1e6_m_per_s": 0.52, "coupling_weighted_logarithmic_mean_phonon_energy_meV": 20, "coupling_weighted_root_mean_square_phonon_energy_meV": 24, "lambda_times_mean_square_phonon_energy_meV2": 140, "phonon_energy_below_which_half_of_lambda_lies_meV": 21, "highest_phonon_energy_meV": 53}, "structure": {"cell": {"a": 4.084, "b": 4.547, "c": 18.457}, "sites": [["Ca", "2a", 0, 0, 0], ["Ca", "4j", 0.5, 0, 0.1864], ["Al", "4i", 0, 0, 0.4314], ["Si", "4j", 0.5, 0, 0.3562]], "relaxed_in": "r²SCAN", "starting_structure": "a measured one from the Crystallography Open Database"}, "ground_state": {"method": "r²SCAN", "program": "dft", "energy_above_hull_meV_per_atom": 6, "magnetic_order": "none"}, "notes_on_the_results": {"notes": ["With an eighth of the points on the mesh for the Fermi surface, λ comes out within 1%. The full mesh's density of states is within 3% of the converged one. The phonons' own mesh wasn't refined. The phonons were calculated directly at none of the wavevectors that would double the primitive cell, so an instability there could be missed."]}, "run_times": {"this_property": ["r²SCAN single point, 2 runs (7 atoms): 4 s (64 k-points) and 9 s (512 k-points) on 4 vCPUs.", "r²SCAN relaxation (7 atoms, 243 k-points, 4 steps): 12 s on 4 vCPUs (Intel Xeon 6975P-C).", "r²SCAN DFPT electron–phonon coupling with its ground state, Boltzmann resistivity and Eliashberg equations (7 atoms, 243 k-points, 9-point q-mesh, 4,608-point fine k- and q-mesh): 25 min on 60 vCPUs (Intel Xeon).", "Together these used 25 vCPU-hours."]}}